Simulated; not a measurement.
{"formula": "Ba4Ta2O9", "space_group": "C2/c", "property": "electric field gradients and quadrupole couplings", "method": {"name": "r²SCAN", "program": "dft", "known_error": "In our tests on 74 crystals, 83 quadrupole couplings of various elements lay typically 10% from the measured ones, and within 25% four times in five, though small ones can be far off."}, "notes": ["The gradients are for atoms at rest. Vzz is the tensor's principal value of largest size. A coupling is the size of eQVzz/h, for the isotope's tabulated quadrupole moment Q (Stone, IAEA, INDC(NDS)-0833, 2021). A site's number counts its element's sites in the structure's order.", "Spin–orbit coupling is left out, which can move the gradients at and beside Ta. In our tests it moved some heavy elements' by next to nothing, and Bi's in Bi₂Se₃ by over half.", "The remaining notes are on the crystal's structure and ground state.", "In a wide-gap oxide of Ti, V, Nb, Ta, Mo or W, the gap in r²SCAN is typically 0 to 15% below the measured edge of absorption, by our tests."], "caution": "Some of these results are doubtful; see the notes after them.", "structure": {"cell": {"a": 10.234, "b": 6.029, "c": 16.172, "beta": 90.5}, "sites": [["Ba", "4a", 0, 0, 0], ["Ba", "4e", 0, 0.0138, 0.25], ["Ba", "8f", 0.165, 0.4863, 0.6138], ["Ta", "8f", 0.1683, 0.4869, 0.831], ["O", "4e", 0, 0.4771, 0.25], ["O", "8f", 0.0696, 0.2538, 0.8806], ["O", "8f", 0.1138, 0.2891, 0.4042], ["O", "8f", 0.173, 0.0784, 0.1131], ["O", "8f", 0.2409, 0.2211, 0.7435]], "relaxed_in": "r²SCAN", "starting_structure": "a calculated one from the Alexandria database"}, "values": {"sites": {"Ba1": {"Vzz_1e21_V_per_m2": -25.9, "asymmetry": 0.22, "isotope": "137Ba", "quadrupole_coupling_size_MHz": 148, "highest_NQR_line_MHz": 74.5}, "Ba2": {"Vzz_1e21_V_per_m2": 4.93, "asymmetry": 0.11, "isotope": "137Ba", "quadrupole_coupling_size_MHz": 28.1, "highest_NQR_line_MHz": 14.1}, "Ba3": {"Vzz_1e21_V_per_m2": 11.4, "asymmetry": 0.62, "isotope": "137Ba", "quadrupole_coupling_size_MHz": 65.2, "highest_NQR_line_MHz": 34.6}, "Ta": {"Vzz_1e21_V_per_m2": 18.1, "asymmetry": 0.88, "isotope": "181Ta", "quadrupole_coupling_size_MHz": 1387, "highest_NQR_line_MHz": 272}, "O1": {"Vzz_1e21_V_per_m2": 3.23, "asymmetry": 0.44, "Vzz_axis": "at 21° to its shortest bond (to Ta)", "isotope": "17O", "quadrupole_coupling_size_MHz": 2.0, "highest_NQR_line_MHz": 0.58}, "O2": {"Vzz_1e21_V_per_m2": -1.45, "asymmetry": 0.88, "Vzz_axis": "towards a neighbouring Ta", "isotope": "17O", "quadrupole_coupling_size_MHz": 0.898, "highest_NQR_line_MHz": 0.242}, "O3": {"Vzz_1e21_V_per_m2": -1.56, "asymmetry": 0.3, "Vzz_axis": "at 14° to its shortest bond (to Ta)", "isotope": "17O", "quadrupole_coupling_size_MHz": 0.965, "highest_NQR_line_MHz": 0.284}, "O4": {"Vzz_1e21_V_per_m2": 1.08, "asymmetry": 0.91, "Vzz_axis": "at 79° to its shortest bond (to Ta)", "isotope": "17O", "quadrupole_coupling_size_MHz": 0.667, "highest_NQR_line_MHz": 0.179}, "O5": {"Vzz_1e21_V_per_m2": 3.08, "asymmetry": 0.31, "Vzz_axis": "at 26° to its shortest bond (to Ta)", "isotope": "17O", "quadrupole_coupling_size_MHz": 1.91, "highest_NQR_line_MHz": 0.562}}}, "ground_state": {"method": "r²SCAN", "program": "dft", "energy_above_hull_meV_per_atom": 20, "magnetic_order": "none"}, "notes_on_the_results": {"notes": ["By Löwdin's projections, O1's p orbital along the axis of Vzz holds 1.63 electrons, and the two across it 1.69 each on average; O3's p orbital along the axis of Vzz holds 1.64 electrons, and the two across it 1.65 each on average; O5's p orbital along the axis of Vzz holds 1.63 electrons, and the two across it 1.69 each on average. These counts move charge from anions to cations, so they compare only between sites with like neighbours, and to about 0.03 electron. In our tests an imbalance of under 0.2 electron followed the gradient poorly.", "Where the asymmetry is near 1, Vzz's sign and axis say little.", "The remaining notes are on the crystal's structure and ground state.", "The crystal lies 20 meV per atom above another structure of this formula, one from the Materials Project in space group P6_3/m."]}, "run_times": {"this_property": ["r²SCAN single point with electric field gradients (30 atoms, 98 k-points): 24 s on 16 vCPUs (AMD EPYC).", "r²SCAN single point (30 atoms, 98 k-points): 26 s on 16 vCPUs (AMD EPYC).", "Together these used 13 vCPU-minutes."]}}